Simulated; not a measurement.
{"formula": "Na9LaSi4S12", "space_group": "C2", "property": "relaxed structure and formation energy", "method": {"name": "r²SCAN", "program": "dft", "known_error": "On compounds other than oxides and halides in our tests, it missed measured formation enthalpies by 0.06 eV per atom and volumes by 1.6% on average. Its competing phases and elements may have used any of our builds. Put on one zero, their energies agreed within 0.13 meV per atom in nine of ten, but about one magnetic run in fifty ended in another state."}, "notes": ["A learned potential took the relaxation's first steps, and DFT finished it. No distortion of lower symmetry was looked for, except any that an order of spins or orbitals brings, so the crystal may be unstable against one.", "The hull is built from a list of measured and predicted phases of these elements, in the same method. Most of those were relaxed by a learned potential and then loosely by DFT, which in a few left the potential's cell as it was.", "A label such as Na1 counts that element's sites, in the structure's order.", "The formation energy is relative to bcc Na, double hcp La, diamond Si and orthorhombic S₈.", "Our list of phases has no other structure of this formula, so none was compared.", "The gap in r²SCAN is typically 20 to 30% too narrow, by our tests."], "caution": "Some of these results are doubtful; see the notes after them.", "structure": {"cell": {"a": 14.727, "b": 11.622, "c": 6.75, "beta": 98.68}, "sites": [["Na", "2a", 0, 0, 0], ["Na", "2a", 0, 0.3157, 0], ["Na", "2b", 0, 0.8463, 0.5], ["Na", "4c", 0.2436, 0.1672, 0.2327], ["Na", "4c", 0.2457, 0.9875, 0.7511], ["Na", "4c", 0.2481, 0.8417, 0.2505], ["La", "2b", 0, 0.5, 0.5], ["Si", "4c", 0.0792, 0.6686, 0.0237], ["Si", "4c", 0.0797, 0.1615, 0.5314], ["S", "4c", 0.121, 0.32, 0.3931], ["S", "4c", 0.1208, 0.5128, 0.8867], ["S", "4c", 0.1222, 0.662, 0.3427], ["S", "4c", 0.1264, 0.0155, 0.3868], ["S", "4c", 0.1256, 0.1654, 0.8434], ["S", "4c", 0.1257, 0.8171, 0.8906]], "relaxed_in": "r²SCAN", "before_relaxation": {"source": "a guess, made by putting other elements into another crystal's structure, and relaxing or resizing it with learned potentials", "space_group": "C2", "cell": {"a": 14.708, "b": 11.625, "c": 6.754, "beta": 98.54}, "sites": [["Na", "2a", 0, 0, 0], ["Na", "2a", 0, 0.3157, 0], ["Na", "2b", 0, 0.8433, 0.5], ["Na", "4c", 0.2417, 0.1664, 0.2256], ["Na", "4c", 0.2461, 0.9854, 0.7505], ["Na", "4c", 0.2477, 0.8414, 0.253], ["La", "2b", 0, 0.4982, 0.5], ["Si", "4c", 0.0791, 0.6673, 0.0239], ["Si", "4c", 0.0796, 0.1604, 0.5307], ["S", "4c", 0.1209, 0.3188, 0.391], ["S", "4c", 0.1211, 0.5116, 0.8851], ["S", "4c", 0.122, 0.6606, 0.3433], ["S", "4c", 0.1262, 0.0142, 0.3859], ["S", "4c", 0.126, 0.1647, 0.8427], ["S", "4c", 0.1258, 0.8166, 0.8927]]}}, "values": {"formation_energy_eV_per_atom": -1.353, "energy_above_hull_meV_per_atom": 0, "cohesive_energy_eV_per_atom": 3.96, "band_gap_eV": 2.9, "density_g_per_cm3": 2.45, "volume_Å3_per_atom": 21.96, "magnetic_order": "none", "dimensions_of_bonding": 3, "is_polar": true, "nearest_neighbours_Å": {"Si–S": 2.11, "Na–S": 2.78, "La–S": 2.91}, "neighbours": {"Na1 and Na2": "6 S at 2.86 to 3.07 Å [NaS₆ octahedron, angles 83 to 105°]", "Na3": "6 S (2 at 2.89, 2 at 3.00 and 2 at 3.09 Å) [NaS₆ octahedron, angles 85 to 100°]", "Na4, Na5 and Na6": "6 S at 2.78 to 3.23 Å [NaS₆ octahedron, uneven bonds, angles 74 to 103°]", "La": "6 S (4 at 2.91 and 2 at 2.93 Å) [LaS₆ octahedron, angles 87 to 100°]", "Si1 and Si2": "3 S at 2.11 to 2.19 Å and 1 Si at 2.31 to 2.32 Å [SiS₃, with angles of 110, 112 and 113°]", "S1, S2 and S3": "1 Si at 2.15 to 2.19 Å, 4 Na at 2.86 to 3.23 Å and 1 La at 2.91 to 2.93 Å", "S4, S5 and S6": "1 Si at 2.11 to 2.12 Å and 5 Na at 2.78 to 3.00 Å"}, "shortest_distances_of_other_pairs_Å": {"Na–Si": 3.34, "Na–Na": 3.67, "Na–La": 4.0}, "lowest_mixture_of_other_formulas": [{"formula": "Na4Si2S5", "space_group": "P-1", "share_of_atoms": 0.846, "formation_energy_eV_per_atom": -1.196, "structure_is_by_analogy": true}, {"formula": "NaLaS2", "space_group": "R-3m", "share_of_atoms": 0.154, "formation_energy_eV_per_atom": -2.131, "structure_is_from": "the Materials Project"}], "energy_above_that_mixture_meV_per_atom": -12}, "notes_on_the_results": {"notes": ["Through its 6 S, each Na shares edges with 7 to 9 Na, 0 to 2 La and 0 to 2 Si, and corners with 3 to 6 Na (Na–S–Na 168 to 173°), 0 to 1 La and 2 to 6 Si. Through its 6 S, La shares edges with 9 Na, and corners with 6 Na and 6 Si. Through its 3 S, Si1 shares edges with 3 Na, and corners with 7 Na and 2 La. Through its 3 S, Si2 shares edges with 3 Na, and corners with 8 Na and 1 La.", "The relaxed crystal is itself among the listed phases, one built by analogy with a form of Na₉SmSi₄Se₁₂.", "No moments survive from a start with parallel spins.", "Whether the band gap is direct is left open, since the calculated cell is nearly 2 copies of a smaller one, whose bands it folds together."]}, "run_times": {"relaxation_and_ground_state": ["The learned potential PET-MAD, first guess at the structure, which DFT may not use (26 atoms): 10 s on 4 vCPUs (AMD EPYC).", "r²SCAN single point, 2 runs (26 atoms): 15 s (24 k-points, spin-polarised) and 31 s (75 k-points) on 16 vCPUs (Intel Xeon).", "r²SCAN relaxation (26 atoms, 24 k-points, 6 steps): 22 s on 16 vCPUs (Intel Xeon).", "r²SCAN single point with band energies, 3 runs (26 atoms, 24 k-points): from 21 s (bands at 26 k-points) to 34 s (bands at 59 k-points) on 16 vCPUs (Intel Xeon), summing to 81 s.", "Together these used 40 vCPU-minutes."]}}